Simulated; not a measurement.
{"formula": "La2Pd2Au", "space_group": "P4/mbm", "property": "orbital make-up of the electronic states", "method": {"name": "r²SCAN, with Löwdin's projections of the states", "program": "our DFT code", "known_error": "In our tests on 61 crystals, our DFT code and VASP agreed within 0.05 eV on a centre and 1 point on a share nine times in ten, but another choice of orbitals often changes a share by 10 to 60% of itself, and typically moves a centre by 0.1 eV, or by 0.3 for an early metal's d and 0.7 for a metal's p."}, "notes": ["Our DFT code projects the states on free atoms' orbitals, made orthogonal by Löwdin's method, and our own script averages over energy, so counts and shares are approximate.", "A shell's centre is the mean energy of the middle 80% of its filled states, over all its element's atoms, and its marks are the means around their 10% and 90% points. Its count includes its share of the bonds, so a formally empty shell has one too.", "Energies are from the Fermi level, and states are counted down to −12 eV, or −17 for La 5d. A shell may have gaps between its marks, so its centre is a mean and needn't be a level. Weight in a distant band can pull a mark far out, and the centre too.", "Densities of states are of both spins, and are converged to about 5%, except beside narrow peaks and in dips. Those at the Fermi level are averaged over about 0.1 eV, so beside a steep edge they take in its tail.", "The rest of the states lies in shells that aren't named, such as most elements' outer s, or in no orbital, as between the atoms. Most metals' empty p shells aren't projected on, so their neighbours' counts and shares take in part of that weight.", "The d shell of La is wide enough to take in part of the neighbours' states, so its weight in the filled states and at the Fermi level can be too high.", "The f shell of La is empty in the free atom, so its count is mixed in from other states, and its weight in the filled states and at the Fermi level depends much on the projection.", "These states are calculated without spin–orbit coupling, which would split Au 5d."], "caution": "The crystal's structure or ground state is in some doubt; see the notes after the results.", "structure": {"cell": {"a": 7.776, "c": 3.923}, "sites": [["La", "4g", 0.1793, 0.6793, 0], ["Pd", "4h", 0.3734, 0.8734, 0.5], ["Au", "2b", 0, 0, 0.5]], "relaxed_in": "r²SCAN", "starting_structure": "a calculated one from the Alexandria database"}, "values": {"filled_shells": {"La 5d": {"electrons_per_atom": 2.1, "centre_eV": -2.48, "lower_mark_eV": -4.8, "upper_mark_eV": -0.2}, "La 4f": {"electrons_per_atom": 0.2, "centre_eV": -2.48, "lower_mark_eV": -4.4, "upper_mark_eV": -0.2}, "Pd 4d": {"electrons_per_atom": 9.2, "centre_eV": -3.38, "lower_mark_eV": -4.5, "upper_mark_eV": -2.4}, "Au 5d": {"electrons_per_atom": 9.7, "centre_eV": -4.36, "lower_mark_eV": -4.9, "upper_mark_eV": -3.2}}, "states_at_the_fermi_level_per_eV_per_atom": 0.76, "mean_states_per_eV_per_atom_in_ranges_from_the_fermi_level": {"−1.5 to 0 eV": 0.41, "−0.3 to 0 eV": 0.63, "0 to 0.3 eV": 0.65, "0 to 1.5 eV": 0.76}, "shares_at_the_fermi_level_percent": {"La 5d": 60, "Pd 4d": 6, "La 4f": 6, "Au 5d": 3, "the rest": 25}, "states_at_the_fermi_level_per_eV_per_atom_of_its_element": {"La 5d": 1.14, "La 4f": 0.11, "Pd 4d": 0.12, "Au 5d": 0.1}}, "ground_state": {"method": "r²SCAN", "program": "our DFT code", "energy_above_hull_meV_per_atom": 15, "magnetic_order": "none"}, "notes_on_the_results": {"notes": ["Within 1.5 eV of the Fermi level the density of states, per eV and atom and averaged over about 0.1 eV, is highest (1.13) at the upper end of that range. Within 1.5 eV of the Fermi level it is lowest (0.18) at −1.30 eV.", "The remaining notes are on the crystal's structure and ground state.", "Another structure of this formula, one built by analogy with a form of La₂Ni₂Au, in space group Cmmm, lies 11 meV per atom below the crystal."]}, "run_times": {"this_property": ["Our DFT code, r²SCAN single point with density of states (10 atoms, 225 k-points, 1,377-point k-mesh for the density of states): 31 s on 16 vCPUs (Intel Xeon)."]}}